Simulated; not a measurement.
{"material": "amorphous SiO₂/largely crystalline HfO₂ with an oxide layer of 50% Sc and 50% V", "family": "dipole layers between amorphous silica and largely crystalline hafnia", "design": {"dopant": "Sc", "codopant": "V", "share": 50}, "added_cations_1e14_per_cm2": {"Sc": 3.63, "V": 3.63}, "method": "Learned potentials made this structure. NEP89 quenched the two films, and PET-MAD relaxed them, and then, with every mass set to 25 u, melted the middle of the stack at 5000 K, held it at 3200 K for 4.5 ps, cooled it to 1400 K in 9 ps and then to 100 K, and relaxed it. r²SCAN at 500 eV (PAW, Γ point, dipole correction) then relaxed it for up to 12 steps, towards 0.12 eV/Å. Atoms tagged 0 stayed where the potentials put them, and those tagged 2 moved as one body. The undoped stacks' and crystalline oxides' values were calculated beforehand in the DFT code, with the same PAW files. A threshold shift is the vacuum step of a blank, which is the same stack with a layer of HfO₂, less this stack's.", "check_against_measurements": "This method missed its check: for six elements, differences between mean shifts were 0.32 V off, where 0.25 was allowed and predicting no change gives 0.44. That supports a large change's direction, and not its size. The other quantities are unchecked. Measured with Sc alone, in other stacks: −0.05 V for a whole film of its oxide, with fixed charge taken out (Adachi et al., ECS Transactions 11(4), 157, 2007). No measured shift was compared for V.", "limits": "There is no silicon channel, gate metal or fixed charge, and the layer was put at the interface by hand. The potentials have no explicit long-range electrostatics. PET-MAD's energies favour large dipoles more than r²SCAN's do, so it probably exaggerates differences between layers. The slab's free faces can set its gap. The melt's height is fixed by an assumed volume for each oxide, which the added thickness mostly repeats.", "note": "This is one small glass. Its step scatters from glass to glass by 0.6 to 1.2 V, depending on the layer, so only the mean of many is a prediction. A state's shares are as the DFT code divides it among the atoms, and another division would give other shares.", "zero_of_the_shifts": "The blank only adds HfO₂ to HfO₂, which should shift nothing, yet its vacuum step lies 0.26 ± 0.05 V from that of the stack with no layer, for an unknown cause. So the zero of these shifts is unsure by about that much, and those from the blank were mostly more negative than the measured ones. This layer's mean shift is negative from the blank and positive from the stack with no layer, so the calculation doesn't show which way it moves a threshold.", "threshold_shift_of_all_cells_V": {"mean": -0.174, "standard_error": 0.071, "cells": 126, "mean_from_the_stack_with_no_layer": 0.092}, "r2SCAN": {"vacuum_step_hafnia_less_silica_eV": -1.94, "slab_gap_eV": 2.429, "highest_filled_state_shares": {"Si": 0.0, "O": 0.94, "Hf": 0.04, "V": 0.01, "Sc": 0.01}, "lowest_empty_state_shares": {"Si": 0.0, "O": 0.2, "Hf": 0.03, "V": 0.77, "Sc": 0.0}, "threshold_shift_V": 0.023, "largest_force_left_eV_per_angstrom": 0.057, "dopants": {"Sc": {"effective_coordination_number": 5.21, "oxygen_bond_angstrom": 2.093, "share_of_its_oxygens_on_Si": 0.37, "share_of_its_oxygens_on_Hf": 0.37}, "V": {"effective_coordination_number": 3.88, "oxygen_bond_angstrom": 1.716, "share_of_its_oxygens_on_Si": 0.18, "share_of_its_oxygens_on_Hf": 0.47}}, "Si_O_Si_bridges": 41, "oxygens_on_one_Si": 14, "O_O_bonds": 0}, "structure_from_the_learned_potentials": {"cell_angstrom": [10.5, 10.5, 29.0], "elements": "Si Si O O Si O Si O O O O O Si O O O Si O O O O Si O O Si O O O O O Si O O O O O O Si O O Si O O O Si O O O O O O Si O Si O O O Si O Si Si O Si Si Si Si Si O Si O Si O O O O Hf O Hf O O Hf O O Hf Hf Hf O Hf Hf O Hf O O O O O O O O Hf Hf O O O Hf Hf O Hf O O O O O Hf O O Hf Hf O O O Hf O O O O O Hf O O O Hf Hf O O O O Hf Hf Hf O O O O V O O O V O O O O O Sc O Sc O O O Sc Sc V V O O O O", "tags": "111011001010100101001111001110011000111011100111001000000111101000000110222122221111121121111222212122212212221121122211112111211122212211212121111111111111111111111111", "positions_angstrom": [[9.72, 7.663, 11.403], [0.07, 4.592, 11.66], [9.345, 7.76, 9.835], [8.092, 8.083, 7.6], [0.163, 2.74, 9.005], [4.661, 6.552, 11.437], [3.524, 4.917, 7.625], [3.116, 3.634, 6.681], [3.597, 5.103, 14.927], [4.098, 6.416, 5.133], [6.473, 2.468, 11.911], [0.769, 2.7, 5.704], [1.375, 0.971, 10.984], [2.774, 8.664, 6.103], [2.64, 6.227, 7.266], [7.779, 1.678, 9.511], [5.498, 5.743, 5.766], [10.478, 3.978, 10.108], [1.29, 6.825, 5.178], [4.812, 10.078, 5.697], [3.289, 8.522, 12.696], [4.596, 7.533, 10.107], [9.94, 6.078, 11.723], [4.799, 9.168, 10.315], [6.309, 0.128, 5.892], [5.06, 5.32, 7.272], [6.234, 8.076, 12.593], [3.103, 7.792, 9.466], [3.395, 4.474, 9.155], [6.863, 2.955, 7.335], [2.055, 2.389, 6.66], [5.439, 1.621, 9.612], [2.237, 10.293, 10.297], [10.346, 6.828, 7.519], [1.585, 2.335, 8.219], [8.13, 5.674, 8.613], [2.476, 2.219, 11.213], [7.249, 9.34, 12.559], [7.083, 10.412, 11.34], [6.619, 6.899, 5.71], [2.564, 3.263, 12.537], [0.144, 1.446, 10.016], [5.784, 6.919, 9.195], [3.594, 10.123, 8.132], [2.75, 7.057, 5.872], [7.298, 6.088, 11.096], [6.091, 4.265, 9.728], [8.678, 8.554, 12.323], [6.418, 1.572, 5.132], [9.166, 7.465, 5.278], [1.783, 6.763, 13.684], [3.431, 10.082, 6.526], [10.021, 4.987, 5.767], [7.791, 7.989, 5.992], [2.642, 0.963, 6.162], [6.151, 4.342, 5.158], [6.517, 0.387, 7.477], [6.186, 6.531, 12.159], [0.851, 0.548, 12.424], [3.353, 9.441, 9.563], [6.782, 1.389, 10.786], [9.66, 3.036, 7.688], [6.801, 5.666, 9.56], [9.029, 7.041, 8.439], [10.364, 6.546, 5.908], [6.956, 3.012, 5.702], [6.589, 1.735, 8.362], [8.534, 3.008, 5.305], [9.867, 3.431, 6.113], [1.644, 4.528, 12.084], [5.471, 7.366, 18.966], [7.341, 9.453, 5.439], [6.031, 7.409, 23.861], [8.423, 9.158, 21.854], [3.223, 0.408, 23.809], [1.086, 0.91, 14.399], [5.702, 2.159, 22.05], [9.84, 0.405, 22.34], [6.03, 0.409, 23.862], [3.174, 9.16, 21.852], [0.293, 7.546, 18.297], [1.434, 7.334, 16.662], [4.378, 3.996, 20.06], [2.846, 2.243, 19.758], [0.297, 3.849, 18.155], [7.175, 9.158, 23.439], [9.593, 3.826, 20.096], [8.232, 2.099, 19.667], [4.589, 7.409, 22.335], [3.775, 7.712, 15.457], [2.87, 9.274, 19.73], [10.254, 3.91, 16.05], [3.872, 10.424, 15.015], [5.702, 5.658, 22.049], [3.173, 2.16, 21.852], [0.781, 0.405, 23.865], [3.173, 5.662, 21.853], [9.749, 1.66, 14.617], [8.471, 3.91, 23.814], [8.395, 5.533, 19.771], [1.927, 5.656, 23.44], [6.03, 3.91, 23.863], [0.452, 9.157, 22.052], [7.805, 3.601, 14.66], [7.176, 5.658, 23.44], [1.926, 2.156, 23.44], [4.419, 7.556, 20.234], [7.176, 2.158, 23.44], [0.781, 3.907, 23.868], [3.222, 3.908, 23.808], [6.313, 8.77, 18.754], [3.891, 9.551, 18.012], [8.423, 2.16, 21.855], [3.094, 6.114, 16.466], [6.062, 0.075, 16.536], [3.223, 7.409, 23.811], [9.839, 7.406, 22.34], [4.59, 3.91, 22.336], [1.183, 0.423, 16.385], [7.075, 3.868, 19.771], [4.303, 0.321, 20.243], [2.904, 5.564, 19.706], [0.451, 5.656, 22.053], [5.449, 2.03, 14.723], [1.356, 9.347, 14.46], [1.75, 3.97, 20.078], [0.45, 2.157, 22.055], [5.506, 0.299, 18.487], [7.058, 0.375, 19.882], [9.529, 2.113, 18.131], [0.783, 7.406, 23.865], [1.928, 9.155, 23.439], [9.839, 3.906, 22.341], [1.767, 7.268, 19.736], [8.472, 7.409, 23.814], [8.472, 0.407, 23.812], [1.756, 0.508, 19.938], [8.254, 9.236, 19.722], [4.59, 0.41, 22.337], [0.432, 0.545, 18.278], [5.701, 9.159, 22.049], [9.561, 0.368, 20.14], [8.423, 5.66, 21.855], [4.332, 2.088, 18.379], [5.497, 0.365, 14.978], [9.346, 7.431, 20.177], [4.117, 3.723, 12.386], [6.797, 10.138, 13.898], [5.646, 3.41, 18.636], [2.149, 2.522, 13.894], [5.928, 5.618, 13.436], [2.033, 5.046, 17.888], [6.726, 6.416, 19.258], [9.847, 3.794, 12.898], [3.888, 6.644, 13.725], [6.75, 2.068, 18.178], [2.546, 9.22, 16.281], [9.752, 5.71, 18.247], [1.442, 9.248, 18.272], [9.443, 9.14, 18.125], [4.469, 3.403, 10.351], [5.949, 3.524, 13.555], [1.709, 8.304, 13.077], [9.44, 3.352, 14.609], [4.326, 6.556, 18.084], [5.549, 4.362, 17.384], [0.659, 8.336, 11.654], [1.561, 2.272, 18.173]]}, "structure_after_r2SCAN": {"cell_angstrom": [10.5, 10.5, 29.0], "elements": "Si Si O O Si O Si O O O O O Si O O O Si O O O O Si O O Si O O O O O Si O O O O O O Si O O Si O O O Si O O O O O O Si O Si O O O Si O Si Si O Si Si Si Si Si O Si O Si O O O O Hf O Hf O O Hf O O Hf Hf Hf O Hf Hf O Hf O O O O O O O O Hf Hf O O O Hf Hf O Hf O O O O O Hf O O Hf Hf O O O Hf O O O O O Hf O O O Hf Hf O O O O Hf Hf Hf O O O O V O O O V O O O O O Sc O Sc O O O Sc Sc V V O O O O", "tags": "111011001010100101001111001110011000111011100111001000000111101000000110222122221111121121111222212122212212221121122211112111211122212211212121111111111111111111111111", "positions_angstrom": [[9.767, 7.627, 11.363], [0.1, 4.553, 11.631], [9.323, 7.762, 9.828], [8.092, 8.083, 7.6], [0.158, 2.712, 8.981], [4.692, 6.492, 11.404], [3.524, 4.917, 7.625], [3.116, 3.634, 6.681], [3.518, 4.958, 14.759], [4.098, 6.416, 5.133], [6.53, 2.403, 11.915], [0.769, 2.7, 5.704], [1.336, 0.916, 10.916], [2.774, 8.664, 6.103], [2.64, 6.227, 7.266], [7.792, 1.676, 9.492], [5.498, 5.743, 5.766], [10.502, 3.928, 10.1], [1.29, 6.825, 5.178], [4.812, 10.078, 5.697], [3.33, 8.412, 12.573], [4.631, 7.516, 10.099], [10.004, 6.051, 11.676], [4.812, 9.154, 10.303], [6.309, 0.128, 5.892], [5.06, 5.32, 7.272], [6.304, 8.023, 12.498], [3.138, 7.756, 9.452], [3.39, 4.478, 9.156], [6.863, 2.955, 7.335], [2.055, 2.389, 6.66], [5.45, 1.587, 9.615], [2.227, 10.233, 10.28], [10.346, 6.828, 7.519], [1.585, 2.335, 8.219], [8.13, 5.674, 8.613], [2.435, 2.152, 11.172], [7.32, 9.281, 12.48], [7.137, 10.352, 11.268], [6.619, 6.899, 5.71], [2.566, 3.163, 12.507], [0.113, 1.383, 9.941], [5.833, 6.907, 9.21], [3.594, 10.123, 8.132], [2.75, 7.057, 5.872], [7.327, 5.976, 11.104], [6.088, 4.224, 9.696], [8.757, 8.504, 12.317], [6.418, 1.572, 5.132], [9.166, 7.465, 5.278], [1.719, 6.724, 13.54], [3.431, 10.082, 6.526], [10.021, 4.987, 5.767], [7.791, 7.989, 5.992], [2.642, 0.963, 6.162], [6.151, 4.342, 5.158], [6.517, 0.387, 7.477], [6.216, 6.465, 12.143], [0.754, 0.496, 12.336], [3.364, 9.406, 9.546], [6.814, 1.348, 10.766], [9.66, 3.036, 7.688], [6.814, 5.621, 9.56], [9.029, 7.041, 8.439], [10.364, 6.546, 5.908], [6.956, 3.012, 5.702], [6.589, 1.735, 8.362], [8.534, 3.008, 5.305], [9.867, 3.431, 6.113], [1.663, 4.449, 12.088], [5.491, 7.258, 18.789], [7.341, 9.453, 5.439], [6.058, 7.299, 23.688], [8.451, 9.048, 21.68], [3.251, 0.298, 23.635], [0.981, 0.845, 14.299], [5.729, 2.048, 21.877], [9.868, 0.295, 22.166], [6.058, 0.299, 23.688], [3.201, 9.049, 21.678], [0.316, 7.438, 18.128], [1.456, 7.242, 16.501], [4.418, 3.894, 19.88], [2.878, 2.146, 19.588], [0.307, 3.756, 18.014], [7.202, 9.048, 23.265], [9.618, 3.73, 19.932], [8.25, 1.995, 19.492], [4.616, 7.298, 22.161], [3.759, 7.556, 15.28], [2.89, 9.166, 19.56], [10.268, 3.843, 15.931], [4.029, 10.225, 14.914], [5.729, 5.548, 21.876], [3.2, 2.049, 21.679], [0.809, 0.295, 23.691], [3.2, 5.552, 21.679], [9.646, 1.602, 14.53], [8.499, 3.799, 23.64], [8.412, 5.435, 19.6], [1.954, 5.545, 23.266], [6.058, 3.799, 23.69], [0.479, 9.047, 21.878], [7.774, 3.609, 14.622], [7.203, 5.548, 23.266], [1.954, 2.046, 23.266], [4.447, 7.433, 20.064], [7.203, 2.047, 23.266], [0.808, 3.796, 23.694], [3.249, 3.798, 23.634], [6.33, 8.664, 18.619], [3.917, 9.448, 17.847], [8.45, 2.049, 21.682], [3.097, 5.988, 16.305], [6.202, -0.071, 16.441], [3.25, 7.299, 23.637], [9.866, 7.296, 22.166], [4.617, 3.799, 22.162], [1.213, 0.336, 16.257], [7.099, 3.765, 19.603], [4.331, 0.212, 20.078], [2.931, 5.471, 19.546], [0.478, 5.546, 21.879], [5.482, 1.93, 14.684], [1.413, 9.317, 14.329], [1.795, 3.874, 19.943], [0.478, 2.046, 21.881], [5.541, 0.201, 18.335], [7.095, 0.27, 19.713], [9.551, 2.014, 17.971], [0.81, 7.296, 23.691], [1.955, 9.045, 23.265], [9.866, 3.796, 22.167], [1.794, 7.164, 19.577], [8.499, 7.298, 23.64], [8.5, 0.297, 23.638], [1.794, 0.411, 19.774], [8.282, 9.121, 19.545], [4.618, 0.3, 22.163], [0.467, 0.455, 18.136], [5.729, 9.049, 21.875], [9.59, 0.251, 19.964], [8.45, 5.55, 21.681], [4.361, 1.988, 18.203], [5.61, 0.256, 14.9], [9.377, 7.324, 20.012], [4.122, 3.608, 12.348], [6.91, 10.079, 13.824], [5.669, 3.313, 18.466], [2.132, 2.392, 13.844], [5.905, 5.56, 13.41], [2.034, 4.955, 17.748], [6.744, 6.307, 19.084], [9.828, 3.76, 12.844], [3.819, 6.483, 13.542], [6.778, 1.98, 18.004], [2.589, 9.114, 16.129], [9.759, 5.609, 18.084], [1.451, 9.144, 18.127], [9.453, 9.007, 17.95], [4.46, 3.364, 10.308], [5.936, 3.451, 13.531], [1.741, 8.268, 12.948], [9.396, 3.302, 14.529], [4.347, 6.466, 17.901], [5.563, 4.271, 17.212], [0.704, 8.329, 11.526], [1.582, 2.189, 18.027]]}, "run_times": ["melt and quench of 2 cells with the learned potential PET-MAD, 64 runs (168 atoms): 1,994 to 5,073 s each on 4 vCPUs (AMD EPYC, Intel Xeon).", "r²SCAN relaxation, 128 runs (168 atoms): 128 to 999 s each on 16 vCPUs (AMD EPYC, Intel Xeon).", "HSE06 single point, 4 runs (168 atoms): 721 to 1,553 s each on 16 vCPUs (AMD EPYC, Intel Xeon)."]}